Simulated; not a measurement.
{"formula": "Mg2Cr2O7", "space_group": "C2/m", "property": "band gap and magnetic moments under pressure", "method": {"name": "r²SCAN+U (U = 1 eV on Cr), from cells of slightly less and more volume with the shape and atoms relaxed, at 0 K", "program": "dft", "known_error": "In our tests of r²SCAN on nine mostly stiff crystals without moments, the gap's dE/d ln V was on average 1.0 eV from the measured one and its dE/dP 7 meV per GPa, though a soft crystal's error per GPa can be many times that, and those tests say nothing of a magnet's slopes."}, "notes": ["The remaining notes are on the crystal's structure and ground state.", "r²SCAN+U can choose the wrong magnetic order, or give one to a crystal that really has none."], "caution": "Some of these results are doubtful; see the notes after them.", "values": {"gap_slope_with_pressure_meV_per_GPa": 3.9, "gap_slope_with_log_volume_eV": -0.49, "least_direct_gap_slope_with_log_volume_eV": -0.96, "log_moment_slope_with_log_volume": 0.48, "hydrostatic_bulk_modulus_GPa": 125}, "structure": {"cell": {"a": 6.11, "b": 8.727, "c": 4.923, "beta": 100.75}, "sites": [["Mg", "4g", 0, 0.316, 0], ["Cr", "4i", 0.251, 0, 0.3893], ["O", "2c", 0, 0, 0.5], ["O", "4i", 0.4227, 0, 0.7191], ["O", "8j", 0.2257, 0.1637, 0.2031]], "relaxed_in": "r²SCAN+U (U = 1 eV on Cr)", "starting_structure": "a calculated one from the Alexandria database"}, "ground_state": {"method": "r²SCAN+U", "program": "dft", "energy_above_hull_meV_per_atom": 80, "band_gap_eV": 0.42, "magnetic_order": "ferromagnetic", "kind_of_order_is_decided_in_this_method": false}, "notes_on_the_results": {"notes": ["With 2% less and more volume (steps of 0.02 in ln V), and the shape and atoms relaxed, in the same magnetic order, the pressure changes by +2.61 and −2.40 GPa, which is a bulk modulus of 125 GPa. Each 1% of volume changes a by 0.25%, b by 0.47% and c by 0.30%, and the angles too.", "The r²SCAN+U gap changes by +9 meV when squeezed and by −10 meV when stretched, so dE/d ln V is −0.49 eV and dE/dP is 3.9 meV per GPa.", "The least direct gap changes by +19 meV when squeezed and by −20 meV when stretched, so its dE/d ln V is −0.96 eV and its dE/dP is 7.7 meV per GPa.", "The integral of the spin density's size, which is 0.28 μB per atom, changes by −0.96% when squeezed and by +0.96% when stretched, so d ln m/d ln V is 0.48. The net moment doesn't change.", "A slope of under 1 eV in the volume is within the method's error, so even its sign is unsure.", "The remaining notes are on the crystal's structure and ground state.", "Another structure of this formula, one built by analogy with a form of Mg₂V₂O₇, in space group P-1, lies 33 meV per atom below the crystal.", "The magnetic order is undecided, since the lowest states are too close to rank with confidence.", "In our tests on oxides of tetravalent or pentavalent Cr, so narrow a gap in r²SCAN with a U was typically a quarter of HSE06's. So it may be several times too narrow, though the only one that we could set against measurement was too wide."]}, "run_times": {"this_property": ["r²SCAN+U relaxation in a fixed cell, 7 runs (11 atoms, 288 k-points, spin-polarised): from 17 s (3 steps) to 31 s (4 steps) on 16 vCPUs, summing to 2.7 min.", "r²SCAN+U single point with band energies, 3 runs (11 atoms, 288 k-points, spin-polarised): from 14 s (bands at 77 k-points) to 17 s (bands at 68 k-points) on 16 vCPUs, summing to 46 s.", "Together these used 55 vCPU-minutes."]}}